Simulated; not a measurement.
{"formula": "Bi3InO6", "space_group": "R-3", "property": "band gap", "method": {"name": "HSE06, without phonons or spin–orbit coupling, but for the values that name the coupling", "program": "dft", "known_error": "In our tests on 56 compounds of Tl, Pb or Bi, HSE06 without spin–orbit coupling missed the measured gap by 0.5 eV on average, and was usually too wide."}, "notes": ["HSE06's band edges were sought on its k-mesh, at points where the ground state's bands lie at or near their edges, and where its own levels pointed to a narrower gap. So a place that symmetry doesn't fix is usually taken from those bands, and is only rough.", "The change that spin–orbit coupling makes to the gap is from HSE06 made self-consistent with it.", "In our tests on 16 gaps under 4 eV, HSE06 with the coupling was 0.2 eV narrower than measured on average, and it can be 1 eV narrower in an ionic crystal.", "Coordinates of k are in the reciprocal axes of the conventional cell."], "values": {"band_gap_eV": 3.38, "gap_type": "indirect", "valence_top_at": "near k = (0.05, 0.64, 0.28)", "conduction_bottom_at": "near k = (0, 1, 0.26)", "least_direct_gap_eV": 3.42, "least_direct_gap_at": "near k = (0, 1, 0.3)", "band_gap_with_spin_orbit_eV": 3.13, "gap_type_with_spin_orbit": "direct, or nearly so", "least_direct_gap_with_spin_orbit_eV": 3.13}, "structure": {"cell": {"a": 10.328, "c": 10.747}, "sites": [["Bi", "18f", 0.05, 0.2572, 0.2031], ["In", "3a", 0, 0, 0], ["In", "3b", 0, 0, 0.5], ["O", "18f", 0.0201, 0.1725, 0.8715], ["O", "18f", 0.0563, 0.2018, 0.3936]], "relaxed_in": "r²SCAN", "starting_structure": "a calculated one from the Alexandria database"}, "ground_state": {"method": "r²SCAN", "program": "dft", "energy_above_hull_meV_per_atom": 59, "band_gap_eV": 2.72, "band_gap_with_spin_orbit_eV": 2.49, "magnetic_order": "none"}, "notes_on_the_results": {"notes": ["At their nearest, the two edges' k-points lie 0.24 Å⁻¹ apart."]}, "run_times": {"this_property": ["HSE06 single point with band energies, 2 runs (20 atoms): 73 s (3×3×3 k-mesh, bands at 4 k-points) and 92 s (54 k-points, bands at 3 k-points) on 16 vCPUs (AMD EPYC).", "HSE06+SOC single point with band energies (20 atoms, 3×3×3 k-mesh, bands at 4 k-points): 13 min on 16 vCPUs (AMD EPYC).", "Together these used 4.1 vCPU-hours."]}}